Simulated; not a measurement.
{"kind": "a ferroelectric domain wall in a random alloy", "material": "Al₀.₆₆₇Sc₀.₃₃₃N", "phase": "wurtzite (P6₃mc), whose non-polar parent has flat hexagonal layers. That phase is assumed, and needn't be the stable one, nor switch in practice", "condition": "on its own relaxed lattice", "wall": "180° wall on (11-20), the armchair inversion boundary", "method": "Plane-wave PAW DFT at 0 K, with no applied field and no zero-point energy, in the DFT code, whose builds are named with the runs below. The main method is r²SCAN+rVV10, on whose forces the structures were relaxed. The periodic cell has 240 sites and two walls, and is 24 Å long. It holds one random arrangement (number 1), with the guests spread evenly over the planes, and its lattice is the single domain's, relaxed in the host's shape. The wall's energy is the mean of four walls, from two cells in which the domains have changed places, so that the alloy's local preference for either domain cancels. One wall was then put at four places, 1.6 Å apart, which climbing elastic bands join, with the wall held flat, so that all the rows of atoms in one plane reverse together. A wall that moves row by row meets lower barriers. The learned potential PET-MAD proposed starts and steps. It relaxed 6 shaken copies of each single domain, 11 of each place of the wall and several starting paths for each band, and DFT tried the lowest. A copy of a single domain in which a row had reversed wasn't counted, though in a rich alloy one can be lower. The values in r²SCAN, PBEsol, LDA and HSE06 are single points on the main method's structures, stretched as each one's lattice of the pure host is, which tend to agree better than separate relaxations would. In a rich alloy the pure host's stretch leaves the other methods under stress. The DFT code's energies are on a shifted 2×2×1 k-mesh, at a cutoff of 540 eV (510 in HSE06). Its search for lower electronic states was on for each of those points, which were closed shells, without spin.", "numerical_checks": "One arrangement in a small cell is only a sample. Along one series of AlScN the wall's energy strayed from a smooth trend by up to about 20%. Barriers hold only for the cell that is named, since in AlN eight lone defects' effects on one changed by 100% of their mean size, on average, in a cell of twice the area.", "series": ["The 180° wall on (11-20), the armchair inversion boundary, in AlN alloyed with Sc, in arrangement 1, changing the share of its Al that is replaced", "The 180° wall on (11-20), the armchair inversion boundary, in AlN with about 33% of its Al replaced, in arrangement 1, changing the guests"], "lab_check": "No measured barrier or binding energy was found, nor any directly measured wall energy, so those are unchecked. The main method met five of six marks on walls' structure and gap, which were set beforehand. At GaN's (10-10) wall one domain's Ga layers lie 7.5 pm along c from the other's N layers, against a measured 8 ± 1 (7% less), and the wall expands by 4.7 pm, against 0 ± 4, which is the miss (1.7% of the planes' spacing; Labat et al., doi:10.1021/acsnano.5b03857). That plane is lower than (11-20), as is seen. The gap there is unchanged within 0.4%, where luminescence suggests a fall of 0.55% (arXiv:1607.04036). That met its mark only barely, so small changes of a gap shouldn't be trusted. In GaN with 31% Sc, the steps between facing columns are 2% larger for the metals, and 15% smaller for N, than those imaged in a film that its authors modelled at that share (arXiv:2312.08645).", "wall_energy_mJ_per_m2": {"r²SCAN+rVV10": 224, "r²SCAN": 215, "PBEsol": 208, "LDA": 218, "HSE06": 213}, "mean_barrier_of_the_three_steps_in_both_directions_mJ_per_m2": {"r²SCAN+rVV10": 158, "r²SCAN": 159, "PBEsol": 141, "LDA": 147, "HSE06": 156}, "agreement": "The methods agree on the sign of the wall's energy, and span 7% of the largest value. The methods agree on the sign of the mean barrier to one step of the wall, and span 11% of the largest value.", "frame": "The wall lies in the xy plane, with the domain A above it and B below, and a step moves it upwards, so that B grows. From the non-polar parent, A's cations are shifted against its anions towards +x, and B's towards −x, and at a 90° wall both towards +z as well. A row is a line of atoms along x.", "steps": [{"band": 1, "cations_in_the_rows_that_reverse": {"Al": 6, "Sc": 2}, "barrier_upwards_and_downwards_eV": {"r²SCAN+rVV10": [1.128, 1.278], "r²SCAN": [1.141, 1.286], "PBEsol": [1.026, 1.128], "LDA": [1.04, 1.158], "HSE06": [1.124, 1.254]}}, {"band": 2, "cations_in_the_rows_that_reverse": {"Sc": 3, "Al": 5}, "barrier_upwards_and_downwards_eV": {"r²SCAN+rVV10": [1.118, 1.017], "r²SCAN": [1.128, 1.025], "PBEsol": [1.0, 0.947], "LDA": [1.039, 0.97], "HSE06": [1.087, 0.999]}}, {"band": 3, "cations_in_the_rows_that_reverse": {"Al": 5, "Sc": 3}, "barrier_upwards_and_downwards_eV": {"r²SCAN+rVV10": [0.991, 1.138], "r²SCAN": [1.009, 1.153], "PBEsol": [0.884, 0.999], "LDA": [0.903, 1.025], "HSE06": [0.99, 1.133]}}], "in_r²SCAN+rVV10": {"lattice_Å": {"a": 3.265, "c": 4.984}, "shift_between_the_domains_as_a_share_of_the_pure_host's": 0.882, "wall's_area_in_the_cell_Å2": 112.7, "pure_host's_wall_energy_mJ_per_m2": 299, "bonds_and_charges": {"about": "An ion's neighbours are the counter-ions within 1.27 times the mean of its three shortest bonds.", "in_a_single_domain": {"Al": {"ions_by_number_of_neighbours": {"4": 80}, "shortest_mean_longest_bond_Å": [1.849, 1.911, 1.99], "least_and_most_Bader_charge": [2.48, 2.5]}, "N": {"least_and_most_Bader_charge": [-2.5, -1.8]}, "Sc": {"ions_by_number_of_neighbours": {"4": 39, "5": 1}, "shortest_mean_longest_bond_Å": [2.009, 2.076, 2.567], "least_and_most_Bader_charge": [1.86, 1.9]}}, "within_2.9_Å_of_the_walls": {"Al": {"ions_by_number_of_neighbours": {"4": 43}, "shortest_mean_longest_bond_Å": [1.84, 1.907, 2.033], "least_and_most_Bader_charge": [2.48, 2.5]}, "N": {"least_and_most_Bader_charge": [-2.5, -1.97]}, "Sc": {"ions_by_number_of_neighbours": {"4": 19, "5": 2}, "shortest_mean_longest_bond_Å": [1.994, 2.085, 2.584], "least_and_most_Bader_charge": [1.86, 1.9]}}}}, "gap_on_the_k-mesh,_which_misses_Γ,_in_a_single_domain_and_with_the_walls_eV": {"r²SCAN+rVV10": [3.9, 3.79], "HSE06": [4.83, 4.68]}, "structure_in_r²SCAN+rVV10": {"about": "The atoms within 2.9 Å of the plane where the domains were joined, in Å.", "cell": [[9.967, 0.0, 0.0], [0.0, 11.309, 0.0], [-0.013, 2.766, 24.537]], "atoms": ["Al -0.225 4.662 -2.417", "Al 2.188 6.483 -2.429", "N 0.295 6.496 -2.468", "N 2.644 4.600 -2.457", "Sc -0.162 10.329 -2.562", "Al 2.217 0.941 -2.435", "N 0.338 1.057 -2.452", "N 2.619 10.371 -2.385", "Sc 4.750 4.666 -2.448", "Al 7.258 6.505 -2.355", "N 5.391 6.616 -2.231", "N 7.834 4.732 -2.344", "Sc 4.787 10.305 -2.430", "Al 7.249 0.882 -2.598", "N 5.365 0.910 -2.661", "N 7.690 10.345 -2.587", "Al -0.275 1.956 -0.908", "Al 2.202 3.667 -0.845", "N 0.285 3.746 -0.823", "N 2.769 1.863 -0.858", "Al -0.193 7.333 -0.836", "Al 2.146 9.300 -0.877", "N 0.190 9.166 -0.898", "N 2.711 7.467 -0.875", "Sc 4.891 1.823 -0.906", "Al 7.285 3.759 -0.838", "N 5.381 3.752 -0.788", "N 7.734 1.939 -1.081", "Al 4.670 7.529 -0.772", "Sc 7.407 9.219 -0.873", "N 5.295 9.269 -0.697", "N 7.891 7.244 -0.794", "Sc 0.162 10.345 0.808", "Al 2.860 0.839 0.760", "N -0.162 1.116 0.806", "N 2.284 10.369 0.676", "Al 0.411 4.620 0.879", "Al 2.797 6.505 0.804", "N -0.070 6.428 0.866", "N 2.381 4.619 0.840", "Al 5.479 10.251 0.871", "Sc 7.717 1.037 0.820", "N 4.850 0.683 0.825", "N 7.450 10.347 0.830", "Sc 5.315 4.749 0.959", "Al 7.982 6.354 0.843", "N 4.689 6.696 0.881", "N 7.459 4.546 0.899", "Al 0.401 7.387 2.437", "Sc 2.901 9.392 2.375", "N -0.186 9.170 2.462", "N 2.265 7.434 2.328", "Al 0.427 1.893 2.435", "Al 2.843 3.657 2.464", "N -0.119 3.720 2.477", "N 2.394 1.785 2.390", "Al 5.408 7.431 2.418", "Sc 7.693 9.270 2.523", "N 5.122 9.356 2.529", "N 7.280 7.257 2.315", "Sc 5.236 1.788 2.545", "Al 7.930 3.662 2.521", "N 4.697 3.738 2.621", "N 7.295 1.895 2.637"]}, "run_times": ["r²SCAN+rVV10 relaxation of the unit cell, with starts or steps proposed by the learned potential PET-MAD, and its Berry phases (4 atoms): 26 s on 8 vCPUs (AMD EPYC).", "r²SCAN+rVV10 relaxations and elastic bands of a clean wall in the DFT code, with starts or steps proposed by the learned potential PET-MAD (60 atoms): 322 s on 8 vCPUs (AMD EPYC).", "r²SCAN+rVV10 single points, with a search for lower electronic states (60 atoms): 61 s on 8 vCPUs (AMD EPYC).", "r²SCAN+rVV10 relaxations of the alloy's two single domains, in the DFT code, with starts or steps proposed by the learned potential PET-MAD (240 atoms): 571 s on 16 vCPUs (AMD EPYC).", "r²SCAN+rVV10 relaxations of the alloy with the wall at one place, in the DFT code, with starts or steps proposed by the learned potential PET-MAD, 5 runs (240 atoms): 334 to 428 s each on 16 vCPUs (AMD EPYC, Intel Xeon).", "r²SCAN+rVV10 elastic bands of one step of the wall, in the DFT code, with starts or steps proposed by the learned potential PET-MAD, 3 runs (240 atoms): 2,068 to 3,460 s each on 16 vCPUs (AMD EPYC, Intel Xeon).", "r²SCAN+rVV10 single points, with a search for lower electronic states (240 atoms): 2,183 s on 16 vCPUs (AMD EPYC).", "r²SCAN relaxation of the unit cell, with starts or steps proposed by the learned potential PET-MAD, and its Berry phases (4 atoms): 22 s on 8 vCPUs (AMD EPYC).", "r²SCAN single points, with a search for lower electronic states (240 atoms): 1,868 s on 16 vCPUs (AMD EPYC).", "PBEsol relaxation of the unit cell, with starts or steps proposed by the learned potential PET-MAD, and its Berry phases (4 atoms): 20 s on 8 vCPUs (AMD EPYC).", "PBEsol single points, with a search for lower electronic states (240 atoms): 529 s on 16 vCPUs (AMD EPYC).", "LDA relaxation of the unit cell, with starts or steps proposed by the learned potential PET-MAD, and its Berry phases (4 atoms): 17 s on 8 vCPUs (AMD EPYC).", "LDA single points, with a search for lower electronic states (240 atoms): 405 s on 16 vCPUs (AMD EPYC).", "HSE06 relaxation of the unit cell, with starts or steps proposed by the learned potential PET-MAD (4 atoms): 19 s on 8 vCPUs (AMD EPYC).", "HSE06 single points, with a search for lower electronic states (240 atoms): 192 s on one H200."]}